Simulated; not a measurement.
{"formula": "Fe3NiP2", "space_group": "Pmc2_1", "property": "Bader charges", "method": {"name": "r²SCAN, with Bader's analysis of the density", "program": "our DFT code", "known_error": "In our tests on over 100 crystals, our DFT code's and VASP's mean charges of an element differed by 0.01 e in the median, and by about 0.3 e at most, in perchlorates, where our DFT code's match a calculation with all the electrons."}, "notes": ["Sites are numbered by element in the order of the structure's list, and are given only where an element's atoms differ by 0.05 e or more.", "A Bader charge is not an oxidation state: in a salt it's usually smaller, and in an alloy it also counts how the atoms share the space.", "Our own script averages the atoms' charges, and gives any maximum of the density on a bond between two like atoms of a non-metal or metalloid to those atoms.", "Electrons between the atoms, as in an electride, count as an atom's unless the density has a maximum there.", "The remaining notes are on the crystal's structure and ground state.", "r²SCAN puts the magnetic metals Cr, Fe and Co too low in energy beside many of their compounds, so one that has been made can seem unstable, most of all where that element is among its competing phases.", "r²SCAN can give a metal moments that are too large, or that the real one lacks, and can choose the wrong order."], "caution": "The crystal's structure or ground state is in some doubt; see the notes after the results.", "values": {"mean_charges_e": {"Fe": 0.36, "Ni": 0.25, "P": -0.67}, "charges_of_unlike_sites_e": {"Fe1": 0.65, "Fe2": 0.24, "Fe3": 0.19, "P1": -0.61, "P2": -0.72}, "mean_basin_volumes_Å3": {"Fe": 9.7, "Ni": 10.3, "P": 13.1}}, "structure": {"cell": {"a": 3.522, "b": 6.442, "c": 5.785}, "sites": [["Fe", "2a", 0, 0.0872, 0], ["Fe", "2a", 0, 0.3168, 0.3803], ["Fe", "2b", 0.5, 0.1831, 0.6733], ["Ni", "2b", 0.5, 0.4162, 0.0552], ["P", "2a", 0, 0.3698, 0.7583], ["P", "2b", 0.5, 0.1309, 0.2954]], "relaxed_in": "r²SCAN", "starting_structure": "a calculated one from the Materials Project"}, "ground_state": {"method": "r²SCAN", "program": "our DFT code", "energy_above_hull_meV_per_atom": 57, "magnetic_order": "ferromagnetic", "kind_of_order_is_decided_in_this_method": false}, "notes_on_the_results": {"notes": ["The remaining notes are on the crystal's structure and ground state.", "The magnetic order is undecided, since the lowest states are too close to rank with confidence."]}, "run_times": {"this_property": ["Our DFT code, r²SCAN single point with Bader charges (12 atoms, 672 k-points, spin-polarised): 91 s on 16 vCPUs (AMD EPYC)."]}}